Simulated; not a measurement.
{"formula": "TiTaB4", "space_group": "I-4m2", "property": "plasma frequency and Fermi velocity", "method": {"name": "r²SCAN", "program": "The DFT code and BoltzTraP2 26.3.1", "known_error": "In our tests on 28 metals, its plasma frequencies missed the measured ones by 13% in the median and were mostly too high, most of all in the magnets Fe and FeSn, at 1.7 and 2.6 times the measured."}, "notes": ["BoltzTraP2 interpolated the bands from 330 irreducible k-points. The sums over the Fermi surface are at 300 K, without spin–orbit coupling. The plasma frequency is Drude's, unscreened. All electrons are taken to have one mean free path λ, which isn't calculated. Correlations that make electrons heavier are left out."], "structure": {"cell": {"a": 3.148, "c": 10.633}, "sites": [["Ti", "2a", 0, 0, 0], ["Ta", "2c", 0, 0.5, 0.25], ["B", "4e", 0, 0, 0.4184], ["B", "4f", 0, 0.5, 0.6652]], "relaxed_in": "r²SCAN", "starting_structure": "a calculated one from the Alexandria database"}, "values": {"plasma_frequency_eV": 6.12, "rms_fermi_velocity_1e5_m_per_s": 7.57, "resistivity_times_mean_free_path_1e-16_ohm_m2": 10.2, "lowest_plasma_frequency_eV": 5.49, "highest_plasma_frequency_eV": 6.4, "resistivity_times_mean_free_path_along_best_axis_1e-16_ohm_m2": 9.58, "resistivity_times_mean_free_path_along_worst_axis_1e-16_ohm_m2": 11.9}, "ground_state": {"method": "r²SCAN", "program": "dft", "energy_above_hull_meV_per_atom": 23, "magnetic_order": "none"}, "notes_on_the_results": {"notes": ["The plasma frequency is 6.40 eV in the ab plane and 5.49 along c, with a root mean square of 6.12. On their own k-mesh, these sums have 0.22 states per eV and atom at the Fermi level.", "The resistivity times λ is 9.58 × 10⁻¹⁶ Ω m² in the ab plane and 11.9 along c, with a harmonic mean of 10.2.", "The remaining notes are on the crystal's structure and ground state.", "Another structure of this formula, one from Alexandria in space group Immm, lies 19 meV per atom below the crystal."]}, "run_times": {"this_property": ["r²SCAN single point with band energies, 3 runs (6 atoms, 972 k-points): from 15 s (bands at 161 k-points) to 17 s (bands at 330 k-points) on 4 vCPUs (Intel Xeon), summing to 48 s.", "BoltzTraP2, band interpolation and Boltzmann transport, 2 runs (6 atoms, 3 bands): 12 s (161 irreducible k-points) and 12 s (330 irreducible k-points) on 4 vCPUs (AMD EPYC).", "Together these used 4.8 vCPU-minutes."]}}